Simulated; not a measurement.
{"formula": "CuPtPSe2", "space_group": "Cmc2_1", "property": "Bader charges", "method": {"name": "r²SCAN, with Bader's analysis of the density", "program": "our DFT code", "known_error": "In our tests on over 100 crystals, our DFT code's and VASP's mean charges of an element differed by 0.01 e in the median, and by about 0.3 e at most, in perchlorates, where our DFT code's match a calculation with all the electrons."}, "notes": ["Sites are numbered by element in the order of the structure's list, and are given only where an element's atoms differ by 0.05 e or more.", "A Bader charge is not an oxidation state: in a salt it's usually smaller, and in an alloy it also counts how the atoms share the space.", "Our own script averages the atoms' charges, and gives any maximum of the density on a bond between two like atoms of a non-metal or metalloid to those atoms.", "Electrons between the atoms, as in an electride, count as an atom's unless the density has a maximum there.", "The values leave out spin–orbit coupling.", "The remaining notes are on the crystal's structure and ground state.", "r²SCAN puts Cu's and Ag's filled d levels too high, so such a compound's gap is typically 0.6 to 1.1 eV too narrow, and can close."], "values": {"mean_charges_e": {"Cu": 0.43, "Pt": 0.0, "P": 0.28, "Se": -0.35}, "charges_of_unlike_sites_e": {"Se1": -0.4, "Se2": -0.31}, "mean_basin_volumes_Å3": {"Cu": 14.0, "Pt": 18.3, "P": 15.4, "Se": 22.5}}, "structure": {"cell": {"a": 3.806, "b": 16.399, "c": 5.934}, "sites": [["Cu", "4a", 0, 0.0491, 0], ["Pt", "4a", 0, 0.3136, 0.0148], ["P", "4a", 0, 0.2656, 0.3984], ["Se", "4a", 0, 0.0872, 0.6196], ["Se", "4a", 0, 0.3789, 0.629]], "relaxed_in": "r²SCAN", "starting_structure": "a calculated one, made by putting other elements into a structure from the Materials Project or the Crystallography Open Database and relaxing it with the learned potential PET-OMat"}, "ground_state": {"method": "r²SCAN", "program": "our DFT code", "energy_above_hull_meV_per_atom": 20, "magnetic_order": "none"}, "run_times": {"this_property": ["Our DFT code, r²SCAN single point with Bader charges (10 atoms, 480 k-points): 84 s on 4 vCPUs (AMD EPYC)."]}}